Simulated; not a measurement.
{"formula": "Ag2CdSiTe2Se2", "space_group": "C2", "property": "surface energy and band edges", "of": {"face": "(0 0 1)", "termination": "half a plane of Cd, with Te at 0.88 Å beneath it as cut"}, "method": {"name": "r²SCAN+rVV10 on a slab, with HSE06 for the band edges that are marked so", "program": "dft", "known_error": "In our tests on ten faces, ionisation energies were on average 0.4 eV off in HSE06 and 0.8 in r²SCAN, and up to 1.1 and 1.7 too low (MgO), and seven faces' affinities 0.3 and 0.4 eV off on average, and up to 0.9 and 1.2; the surface energy is untested."}, "notes": ["The band edges are the crystal's own, and leave out the face's states in the gap.", "The cut leaves half of one plane on each side, and a face that ends in a whole plane can have very different values.", "The cut breaks 4.9 Ag–Te (2.75 Å), 2.4 Cd–Se (2.71 Å) and 2.4 Cd–Te (2.83 Å) bonds per nm², for the two new faces together.", "The slab is bare and stoichiometric. A learned potential (PET-OMat) chose its cut and starting positions, from which r²SCAN+rVV10 relaxed it, with its middle held. A reconstruction may have been missed.", "The remaining notes are on the crystal's structure and ground state.", "r²SCAN+rVV10 puts Cu's and Ag's filled d levels too high, so such a compound's gap is typically 0.6 to 1.1 eV too narrow, and can close.", "With spin–orbit coupling a gap in r²SCAN+rVV10 is usually too narrow, so it needn't be nearer the real one than the gap without."], "caution": "Some of these results are doubtful; see the notes after them.", "structure": {"cell": {"a": 13.541, "b": 6.044, "c": 6.004, "beta": 114.75}, "sites": [["Ag", "4c", 0.2487, 0, 0.2842], ["Cd", "2a", 0, 0.533, 0], ["Si", "2b", 0, 0.051, 0.5], ["Te", "4c", 0.1277, 0.8039, 0.8387], ["Se", "4c", 0.1102, 0.253, 0.3738]], "relaxed_in": "r²SCAN+rVV10", "starting_structure": "a calculated one from the Open Quantum Materials Database", "slab": {"atoms": 64, "thickness_A": 21.8, "surface_cell": {"a": 6.04, "b": 13.54, "gamma": 90.0}}}, "values": {"surface_energy_J_per_m2": 0.47, "ionisation_energy_eV": 5.33, "electron_affinity_eV": 4.52, "ionisation_energy_hse06_eV": 5.67, "electron_affinity_hse06_eV": 4.34, "gap_at_face_eV": 0.7, "filled_surface_states_above_valence_top_eV": 0.11, "tensile_surface_stress_averaged_over_directions_N_per_m": 0.2, "outer_atoms_move_out_from_slab_middle_A": {"Cd": -1.68}}, "ground_state": {"method": "r²SCAN+rVV10", "program": "dft", "energy_above_hull_meV_per_atom": 60, "magnetic_order": "none"}, "notes_on_the_results": {"notes": ["Relaxing forms new Ag–Cd bonds of 2.91 Å.", "It moves Cd atoms by up to 1.7 Å, so the values are of a face that has rearranged, and may no longer end as it was cut.", "The values leave out spin–orbit coupling, which takes the crystal's gap from 0.81 to 0.70 eV, and can move both band edges.", "Another cut of this face gives 0.43 J/m², as the mean of its two sides."]}, "run_times": {"this_property": ["The learned potential PET-OMat, first guess at the structure, which DFT may not use (8 atoms): 12 s on 4 vCPUs (AMD EPYC).", "The learned potential PET-OMat, screening and relaxations of candidate slabs, 3 runs (at most 128 atoms): from 58 s (1 face) to 6.3 min (15 faces) on 16 vCPUs (AMD EPYC), summing to 8.8 min.", "r²SCAN+rVV10 relaxation in a fixed cell, 10 runs (cell with vacuum): from 50 s (24 atoms, 16 k-points, 6 steps) to 4.9 min (48 atoms, 8 k-points, 17 steps) on 16 vCPUs (AMD EPYC), summing to 23 min.", "r²SCAN+rVV10 single point, 26 runs: from 20 s (16 atoms, 105 k-points) to 5.0 min (64 atoms, 40 k-points, cell with vacuum) on 16 vCPUs (AMD EPYC), summing to 41 min.", "r²SCAN+rVV10 single point, 2 runs: 31 s (24 atoms, 9 k-points, cell with vacuum) and 39 s (8 atoms, 150 k-points) on 4 vCPUs (AMD EPYC).", "r²SCAN+rVV10 single point with band energies, 5 runs (cell with vacuum): from 62 s (32 atoms, 25 k-points, bands at 16 k-points) to 4.1 min (64 atoms, 12 k-points, bands at 17 k-points) on 16 vCPUs (AMD EPYC), summing to 15 min.", "r²SCAN+rVV10 single point with band energies, 2 runs (8 atoms, bands at 1 k-point): 17 s (75 k-points) and 20 s (100 k-points) on 4 vCPUs (AMD EPYC).", "HSE06 single point with band energies (8 atoms, 75 k-points, bands at 2 k-points): 38 s on 16 vCPUs (AMD EPYC).", "HSE06 single point, 4 runs (cell with vacuum): from 69 s (24 atoms, 9 k-points) to 8.3 min (48 atoms, 6 k-points) on 16 vCPUs (AMD EPYC), summing to 24 min.", "Together these used 30 vCPU-hours.", "These runs were for 5 cuts of its faces together."]}}